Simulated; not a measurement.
{"formula": "AgHg2Br5", "space_group": "Cm", "property": "effective masses", "method": {"name": "r²SCAN+rVV10 without spin–orbit coupling or phonons, as the bare bands' conductivity masses, averaged over each edge's carriers at 300 K", "program": "The DFT code and BoltzTraP2 26.3.1", "known_error": "In our tests against HSE06 with spin–orbit coupling, r²SCAN's mean masses were 8% off for the electrons of 12 semiconductors and 13% off for the holes of nine, which were mostly too light."}, "notes": ["A carrier's mass is the harmonic mean over directions.", "The distance to the next band is the least at one k-point, among the states within 0.1 eV of the edge.", "Spin–orbit coupling on its heavy atoms can change the masses markedly.", "Coordinates of k are in the reciprocal axes of the conventional cell.", "The remaining notes are on the crystal's structure and ground state.", "r²SCAN+rVV10 puts Cu's and Ag's filled d levels too high, so such a compound's gap is typically 1 to 2 eV too narrow, and can close."], "caution": "The crystal's structure or ground state is in some doubt; see the notes after the results.", "values": {"electron_mass_mₑ": 0.39, "electron_masses_by_direction_mₑ": {"at 12° from c": 0.33, "at 12° from the normal to the bc plane": 0.4, "along b": 0.45}, "electron_density_of_states_mass_mₑ": 0.38, "effective_density_of_conduction_states_at_300_K_per_cm3": 5.9e+18, "conduction_bottom_at": "Γ", "distance_to_the_next_conduction_band_eV": 1.0, "hole_mass_mₑ": 1.3, "hole_masses_by_direction_mₑ": {"at 5° from the normal to the bc plane": 0.86, "at 5° from c": 1.9, "along b": 1.9}, "hole_density_of_states_mass_mₑ": 2.5, "effective_density_of_valence_states_at_300_K_per_cm3": 9.8e+19, "valence_top_at": "zone-boundary point k = (0.5, 0.5, 0)", "distance_to_the_next_valence_band_eV": 0.29}, "structure": {"cell": {"a": 12.139, "b": 6.061, "c": 8.487, "beta": 131.05}, "sites": [["Ag", "2a", 0, 0, 0], ["Hg", "2a", 0.185, 0, 0.5668], ["Hg", "2a", 0.6015, 0, 0.7962], ["Br", "2a", 0.1107, 0, 0.7982], ["Br", "2a", 0.2931, 0, 0.3874], ["Br", "2a", 0.4987, 0, 0.9819], ["Br", "2a", 0.7012, 0, 0.6028], ["Br", "2a", 0.8953, 0, 0.1965]], "relaxed_in": "r²SCAN+rVV10", "starting_structure": "a calculated one from the Alexandria database"}, "ground_state": {"method": "r²SCAN+rVV10", "program": "dft", "energy_above_hull_meV_per_atom": 46, "magnetic_order": "none"}, "notes_on_the_results": {"notes": ["The remaining notes are on the crystal's structure and ground state.", "The crystal's relaxation began in space group P1 with 8 atoms in the primitive cell, and ended within 0.03 Å of the higher symmetry of space group Cm.", "The crystal's strongest bonds, judged by their lengths, formed layers before its relaxation, and now form a three-dimensional network."]}, "run_times": {"this_property": ["r²SCAN+rVV10 single point with band energies, 5 runs (8 atoms, 48 k-points): from 13 s (bands at 128 k-points) to 30 s (bands at 272 k-points) on 16 vCPUs (Intel Xeon), summing to 1.8 min.", "BoltzTraP2, band interpolation and Boltzmann transport (8 atoms, 3 bands, 667 irreducible k-points): 10 s on 4 vCPUs (AMD EPYC).", "Together these used 30 vCPU-minutes."]}}